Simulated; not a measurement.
{"formula": "CrRh2Pd", "space_group": "R-3m", "property": "relaxed structure and formation energy", "method": {"name": "r²SCAN", "program": "dft", "known_error": "On magnetic metals in our tests, it missed measured formation enthalpies by 0.08 eV per atom and volumes by 2% on average. Its competing phases and elements may have used any of our builds. Put on one zero, their energies agreed within 0.13 meV per atom in nine of ten, but about one magnetic run in fifty ended in another state."}, "notes": ["A learned potential took the relaxation's first steps, and DFT finished it. No distortion of lower symmetry was looked for, except any that an order of spins or orbitals brings, so the crystal may be unstable against one.", "The hull is built from a list of measured and predicted phases of these elements, in the same method. Most of those were relaxed by a learned potential and then loosely by DFT, which in a few left the potential's cell as it was.", "In our tests the cohesive energies of 22 transition metals missed by 0.4 eV per atom on average, and a compound carries its elements' errors in proportion.", "The states at the Fermi level are averaged over about 0.1 eV.", "Our list of phases has no other structure of this formula, so none was compared.", "r²SCAN puts the magnetic metals Cr, Fe and Co too low in energy beside many of their compounds, so one that has been made can seem unstable, most of all where that element is among its competing phases. In our tests, the formation energies of CoSb, Co₂P, Zr₂Co, HfCo₂, FeGe, FeSi and Cr₃Si lay about 0.1 to 0.2 eV per atom above measured ones, but those of Pt's alloys with Cr or Fe (CrPt₃, FePt, FePt₃ and Fe₃Pt) lay about as far below.", "A non-collinear magnetic order, of which none was calculated, may be lower.", "r²SCAN can give a metal moments that are too large, or that the real one lacks, and can choose the wrong order."], "caution": "Some of these results are doubtful; see the notes after them.", "structure": {"cell": {"a": 2.708, "c": 26.237}, "sites": [["Cr", "3a", 0, 0, 0], ["Rh", "6c", 0, 0, 0.2556], ["Pd", "3b", 0, 0, 0.5]], "relaxed_in": "r²SCAN", "before_relaxation": {"source": "a calculated one from the Alexandria database", "space_group": "R-3m", "cell": {"a": 2.695, "c": 26.475}, "sites": [["Cr", "3a", 0, 0, 0], ["Rh", "6c", 0, 0, 0.2566], ["Pd", "3b", 0, 0, 0.5]]}}, "values": {"formation_energy_eV_per_atom": -0.076, "energy_above_hull_meV_per_atom": 80, "cohesive_energy_eV_per_atom": 4.69, "band_gap_eV": 0.0, "states_at_fermi_level_per_eV_per_atom": 0.87, "unenhanced_sommerfeld_coefficient_mJ_per_K2_per_mol_of_atoms": 2.04, "density_g_per_cm3": 10.89, "volume_Å3_per_atom": 13.88, "magnetic_order": "antiferromagnetic", "kind_of_order_is_decided_in_this_method": true, "net_moment_μB_per_formula_unit": 0.0, "dimensions_of_bonding": 3, "is_polar": false, "nearest_neighbours_Å": {"Cr–Rh": 2.57, "Pd–Pd": 2.71}, "neighbours": {"Cr": "6 Rh at 2.57 Å and 6 Cr at 2.71 Å [cuboctahedron]", "Rh": "3 Cr at 2.57 Å, 6 Rh at 2.71 Å and 3 Pd at 2.81 Å [cuboctahedron]", "Pd": "6 Pd at 2.71 Å and 6 Rh at 2.81 Å [cuboctahedron]"}, "lowest_mixture_of_other_formulas": [{"formula": "CrRh3", "space_group": "Pm-3m", "share_of_atoms": 0.667, "formation_energy_eV_per_atom": -0.155, "structure_is_from": "the Materials Project"}, {"formula": "CrPd3", "space_group": "Pm-3m", "share_of_atoms": 0.333, "formation_energy_eV_per_atom": -0.161, "structure_is_from": "the Materials Project"}], "energy_above_that_mixture_meV_per_atom": 80}, "notes_on_the_results": {"notes": ["The formation energy is relative to antiferromagnetic bcc Cr, fcc Rh and fcc Pd (ferromagnetic in r²SCAN, unlike the real metal; the moments lower that metal by about 10 meV per Pd atom).", "In its magnetic order, a distortion strains the crystal by up to 1.1% and shifts atoms by up to 0.02 Å, which is averaged out in the structure that is given."]}, "run_times": {"relaxation_and_ground_state": ["The learned potential PET-OMat, first guess at the structure, which DFT may not use (4 atoms): 8 s on 4 vCPUs (AMD EPYC).", "r²SCAN single point, 6 runs: from 5 s (4 atoms, 196 k-points, spin-polarised) to 26 s (4 atoms, 1,600 k-points, spin-polarised, light settings) on 4 vCPUs (Intel Xeon), summing to 82 s.", "r²SCAN single point, 9 runs (spin-polarised): from 5 s (8 atoms, 392 k-points, light settings) to 87 s (8 atoms, 2,700 k-points) on 16 vCPUs, summing to 5.1 min.", "r²SCAN relaxation (4 atoms, 784 k-points, spin-polarised, 6 steps): 19 s on 4 vCPUs (Intel Xeon).", "r²SCAN relaxation, 6 runs (spin-polarised): from 7 s (8 atoms, 336 k-points, 5 steps) to 2.2 min (16 atoms, 200 k-points, 6 steps) on 16 vCPUs, summing to 3.7 min.", "r²SCAN single point with band energies (8 atoms, 2,700 k-points, bands at 477 k-points, spin-polarised): 98 s on 16 vCPUs (Intel Xeon).", "Together these used 2.9 vCPU-hours."]}}